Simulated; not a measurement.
{"formula": "Sr5Bi2Sb2", "space_group": "Cmce", "property": "Mössbauer parameters", "of": {"nucleus": "121Sb"}, "method": {"name": "r²SCAN+rVV10", "program": "dft", "known_error": "In our tests its isomer shifts missed 16 measured ones by 0.5 mm/s on average, and its quadrupole couplings missed 83 measured ones of various elements, three of them Sb's, by 10% in the median."}, "notes": ["The parameters are for atoms at rest. Velocities are for the γ ray of 37.13 keV. The coupling is eQVzz, for the ground level's tabulated quadrupole moment Q of −543 mb (Stone, IAEA, INDC(NDS)-0833, 2021).", "The isomer shift is against InSb, from the density at the nucleus by a straight line that is fitted to the measured shifts of 16 sites. In our tests that line put InSb itself at +0.47 mm/s, and not at zero. How well it ranks similar crystals hasn't been tested.", "Spin–orbit coupling is left out, which can move the gradients at and beside Bi and Sb. In our tests it moved some heavy elements' by next to nothing, and Bi's in Bi₂Se₃ by over half.", "The remaining notes are on the crystal's structure and ground state.", "Without spin–orbit coupling, the gap in r²SCAN+rVV10 of a compound of Pb, Bi or Po can be far wider than the real one, as it is in PbTe and Bi₂Te₃."], "structure": {"cell": {"a": 17.157, "b": 8.697, "c": 8.717}, "sites": [["Sr", "4a", 0, 0, 0], ["Sr", "16g", 0.1443, 0.1685, 0.3347], ["Bi", "8d", 0.199, 0, 0], ["Sb", "8f", 0, 0.1178, 0.6181]], "relaxed_in": "r²SCAN+rVV10", "starting_structure": "a calculated one from the Alexandria database"}, "values": {"sites": {"Sb": {"isomer_shift_mm_per_s": 0.71, "quadrupole_coupling_mm_per_s": -20.27, "Vzz_1e21_V_per_m2": 46.2, "asymmetry": 0.04, "Vzz_axis": "towards a neighbouring Sb"}}}, "ground_state": {"method": "r²SCAN+rVV10", "program": "dft", "energy_above_hull_meV_per_atom": 8, "magnetic_order": "none"}, "notes_on_the_results": {"notes": ["By Löwdin's projections, Sb's valence shell holds 1.51 s and 3.79 p electrons, of which the p orbital along the axis of Vzz holds 0.93 electrons, and the two across it 1.43 each on average. These counts move charge from anions to cations, so they compare only between sites with like neighbours, and to about 0.03 electron. In our tests such counts followed large changes of a gradient, but not always those of about 10%. In a few test crystals an s electron was worth about −19 mm/s of shift, and a p electron +1.", "The remaining notes are on the crystal's structure and ground state.", "Spin–orbit coupling takes the ground state's density of states at the Fermi level from 0.00 to 0.25 per eV per atom."]}, "run_times": {"this_property": ["r²SCAN+rVV10 single point with electric field gradients (18 atoms, 72 k-points): 17 s on 16 vCPUs (AMD EPYC).", "r²SCAN+rVV10 single point (18 atoms, 72 k-points): 23 s on 16 vCPUs (AMD EPYC).", "Together these used 11 vCPU-minutes."]}}